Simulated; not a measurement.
{"formula": "Ti5CoSb3", "space_group": "P6_3/mcm", "property": "relaxed structure and formation energy", "method": {"name": "r²SCAN", "program": "dft", "known_error": "On magnetic metals in our tests, it missed measured formation enthalpies by 0.08 eV per atom and volumes by 2% on average. Its competing phases and elements may have used any of our builds. Put on one zero, their energies agreed within 0.13 meV per atom in nine of ten, but about one magnetic run in fifty ended in another state."}, "notes": ["A learned potential took the relaxation's first steps, and DFT finished it. No distortion of lower symmetry was looked for, except any that an order of spins or orbitals brings, so the crystal may be unstable against one.", "The values with spin–orbit coupling rest on a further run, with no atom moved and the spins started along c. All the others leave it out.", "The hull is built from a list of measured and predicted phases of these elements, in the same method. Most of those were relaxed by a learned potential and then loosely by DFT, which in a few left the potential's cell as it was.", "In our tests the cohesive energies of 22 transition metals missed by 0.4 eV per atom on average, and a compound carries its elements' errors in proportion.", "The states at the Fermi level are averaged over about 0.1 eV.", "A label such as Ti1 counts that element's sites, in the structure's order.", "The formation energy is relative to ω-Ti (lower in r²SCAN than its usual form), ferromagnetic fcc Co (lower in r²SCAN than its usual form) and rhombohedral Sb.", "Our list of phases has no other structure of this formula, so none was compared.", "The relaxed crystal is itself among the listed phases, one from the Materials Project.", "r²SCAN puts the magnetic metals Cr, Fe and Co too low in energy beside many of their compounds, so one that has been made can seem unstable, most of all where that element is among its competing phases. In our tests, the formation energies of CoSb, Co₂P, Zr₂Co, HfCo₂, FeGe, FeSi and Cr₃Si lay about 0.1 to 0.2 eV per atom above measured ones, but those of Pt's alloys with Cr or Fe (CrPt₃, FePt, FePt₃ and Fe₃Pt) lay about as far below.", "r²SCAN can give a metal moments that are too large, or that the real one lacks, and can choose the wrong order."], "values": {"formation_energy_eV_per_atom": -0.53, "energy_above_hull_meV_per_atom": 57, "cohesive_energy_eV_per_atom": 4.51, "band_gap_eV": 0.0, "states_at_fermi_level_per_eV_per_atom": 0.54, "unenhanced_sommerfeld_coefficient_mJ_per_K2_per_mol_of_atoms": 1.28, "density_g_per_cm3": 7.04, "volume_Å3_per_atom": 17.4, "magnetic_order": "antiferromagnetic", "kind_of_order_is_decided_in_this_method": true, "net_moment_μB_per_formula_unit": 0.0, "formation_energy_with_spin_orbit_eV_per_atom": -0.528, "band_gap_with_spin_orbit_eV": 0.0, "states_at_fermi_level_with_spin_orbit_per_eV_per_atom": 0.55, "dimensions_of_bonding": 3, "is_polar": false, "nearest_neighbours_Å": {"Ti–Co": 2.5, "Ti–Ti": 2.71, "Ti–Sb": 2.79}, "neighbours": {"Ti1": "8 Ti (2 at 2.71 and 6 at 3.37 Å) and 6 Sb at 2.87 Å", "Ti2": "2 Co at 2.50 Å (66° apart), 5 Sb (2 at 2.79, 1 at 2.90 and 2 at 2.92 Å) and 8 Ti (4 at 3.37 and 4 at 3.43 Å)", "Co": "6 Ti at 2.50 Å and 2 Co at 2.71 Å", "Sb": "9 Ti at 2.79 to 2.92 Å and 2 Sb at 3.27 Å"}, "shortest_distances_of_other_pairs_Å": {"Co–Sb": 3.44}, "lowest_mixture_of_other_formulas": [{"formula": "Ti2Sb", "space_group": "Cmce", "share_of_atoms": 0.667, "formation_energy_eV_per_atom": -0.551, "structure_is_from": "our own calculations"}, {"formula": "TiCoSb", "space_group": "F-43m", "share_of_atoms": 0.333, "formation_energy_eV_per_atom": -0.658, "structure_is_from": "the Materials Project"}], "energy_above_that_mixture_meV_per_atom": 57}, "structure": {"cell": {"a": 8.162, "c": 5.429}, "sites": [["Ti", "4d", "1/3", "2/3", 0], ["Ti", "6g", 0.2566, 0, 0.25], ["Co", "2b", 0, 0, 0], ["Sb", "6g", 0.6122, 0, 0.25]], "relaxed_in": "r²SCAN", "before_relaxation": {"source": "a calculated one from the Materials Project", "space_group": "P6_3/mcm", "cell": {"a": 8.181, "c": 5.44}, "sites": [["Ti", "4d", "1/3", "2/3", 0], ["Ti", "6g", 0.2511, 0, 0.25], ["Co", "2b", 0, 0, 0], ["Sb", "6g", 0.6103, 0, 0.25]]}}, "run_times": {"relaxation_and_ground_state": ["The learned potential PET-OMat, first guess at the structure, which DFT may not use (18 atoms): 7 s on 4 vCPUs (AMD EPYC).", "r²SCAN single point, 2 runs (18 atoms): 12 s (175 k-points, light settings) and 15 s (45 k-points, spin-polarised) on 4 vCPUs (Intel Xeon).", "r²SCAN single point, 11 runs (spin-polarised): from 10 s (18 atoms, 175 k-points, light settings) to 80 s (36 atoms, 144 k-points, light settings) on 16 vCPUs (Intel Xeon), summing to 6.5 min.", "r²SCAN relaxation, 3 runs (18 atoms, 175 k-points): from 24 s (6 steps) to 41 s (spin-polarised, 7 steps) on 16 vCPUs (Intel Xeon), summing to 1.7 min.", "r²SCAN single point with band energies (18 atoms, 324 k-points, bands at 95 k-points, spin-polarised): 77 s on 16 vCPUs (Intel Xeon).", "r²SCAN single point with density of states (18 atoms, 96 k-points, 768-point k-mesh for the density of states, spin-polarised): 30 s on 16 vCPUs (Intel Xeon).", "r²SCAN+SOC single point with density of states (18 atoms, 96 k-points, 768-point k-mesh for the density of states): 2.4 min on 16 vCPUs (Intel Xeon).", "Together these used 3.3 vCPU-hours."]}}